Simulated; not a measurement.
{"formula": "LaInTe2", "space_group": "Amm2", "property": "lattice thermal conductivity", "of": {"temperature_K": 300}, "method": {"name": "the phonons' Boltzmann equation with three-phonon, four-phonon and isotope scattering, and wave-like tunnelling between branches, on forces from r²SCAN+rVV10", "program": "The DFT code, phono3py 4.13 and FourPhonon 1.3, with our own scripts for the force constants", "known_error": "In our test of r²SCAN near 300 K on 44 crystals that are bonded in three dimensions, it lay typically 13% above single crystals' measured values and 50% above polycrystals', and one in ten was off by a factor of 2."}, "notes": ["The crystal is taken as perfectly ordered, and any mixing of its elements on one kind of site, as in a solid solution, would usually lower the conductivity, and greatly if their masses differ widely.", "The conductivity is a mean over directions, for the perfect lattice as it is at 0 K, whether or not that survives to this temperature.", "The force constants were fitted to the forces in 192 randomly displaced supercells, with Born charges found by perturbation theory with r²SCAN.", "The strongest bonds set the cubic forces' share, which says little of a loosely held atom.", "The carriers' medians are weighted by the heat that each mode carries, and that of the free path needn't be the product of the other two. These medians follow whichever modes still carry the heat, so more scattering can raise them.", "The carriers' speed along a direction is only its part that way, and the figures that name no direction are of the mean.", "Branches are counted from the lowest at each wavevector.", "The phonons' mesh has 3,570 wavevectors, and a listed mode's share of the heat is that of all its equivalent wavevectors together. The modes nearest Γ also stand for the longer waves that the mesh misses, so their shares, and those of the lowest frequencies, depend on the mesh. The four-phonon rates are sampled at random, so the lifetime and share of a mode that is scattered mostly that way can be far off.", "Tunnelling between branches is in the conductivity, and is left out of the shares of the heat and of the medians.", "An element's sites are numbered in the order in which the structure lists them.", "Wavevectors q are in the reciprocal axes of the conventional cell.", "The values leave out spin–orbit coupling."], "caution": "Some of these results are doubtful; see the notes after them.", "structure": {"cell": {"a": 4.653, "b": 4.427, "c": 12.048}, "sites": [["La", "2a", 0, 0, 0], ["In", "2b", 0.5, 0, 0.1981], ["Te", "2a", 0, 0, 0.7104], ["Te", "2b", 0.5, 0, 0.4344]], "relaxed_in": "r²SCAN+rVV10", "starting_structure": "a calculated one from the Alexandria database"}, "values": {"conductivity_W_per_m_K": 1.4, "conductivity_by_axis_W_per_m_K": {"a": 1.5, "b": 1.7, "c": 0.81}, "isotopically_pure_conductivity_W_per_m_K": 1.4, "conductivity_in_100_nm_grains_W_per_m_K": 1.2, "conductivity_by_axis_within_one_100_nm_grain_W_per_m_K": {"a": 1.4, "b": 1.6, "c": 0.64}, "frequency_below_which_heat_is_carried_in_100_nm_grains_cm-1": {"50%": 55, "90%": 104}, "percent_of_heat_by_the_lowest_three_branches_in_100_nm_grains": 57, "lattice_thermal_diffusivity_mm2_per_s": 1.0, "isochoric_heat_capacity_MJ_per_m3_K": 1.31, "heat_carriers": {"median_free_path_nm": 6.7, "median_speed_km_per_s": 1.7, "median_lifetime_ps": 3.9, "percent_of_heat_capacity_that_carries_half_the_heat": 4.6}, "heat_carriers_along_the_best_direction": {"median_speed_km_per_s": 1.4, "median_lifetime_ps": 3.7, "percent_of_heat_capacity_that_carries_half_the_heat": 2.7}, "heat_carriers_along_the_worst_direction": {"median_speed_km_per_s": 1.3, "median_lifetime_ps": 6.7, "percent_of_heat_capacity_that_carries_half_the_heat": 0.48}, "frequency_below_which_heat_is_carried_cm-1": {"50%": 52, "90%": 101}, "percent_of_heat_by_frequency_cm-1": {"0 to 20": 11, "20 to 40": 22, "40 to 60": 28, "60 to 80": 19, "80 to 100": 9, "100 to 120": 7, "over 120": 4}, "percent_of_heat_by_branch": {"1": 20, "2": 28, "3": 12, "4": 19, "5": 6, "6": 3, "7 to 12": 13}, "modes_that_carry_the_most_heat": [{"branch": 2, "at": "q = (0, 0, 1/7)", "equivalent_wavevectors": 2, "frequency_cm-1": 8, "speed_km_per_s": 1.9, "lifetime_ps": 220, "percent_of_heat": 2.0}, {"branch": 1, "at": "q = (1/15, 1/17, 0)", "equivalent_wavevectors": 4, "frequency_cm-1": 11, "speed_km_per_s": 1.8, "lifetime_ps": 100, "percent_of_heat": 1.6}, {"branch": 1, "at": "q = (1/15, 1/17, 1/7)", "equivalent_wavevectors": 8, "frequency_cm-1": 14, "speed_km_per_s": 1.7, "lifetime_ps": 44, "percent_of_heat": 1.2}, {"branch": 2, "at": "q = (1/15, 1/17, 1/7)", "equivalent_wavevectors": 8, "frequency_cm-1": 17, "speed_km_per_s": 2.2, "lifetime_ps": 23, "percent_of_heat": 1.0}, {"branch": 4, "at": "q = (1/15, 0, 2/7)", "equivalent_wavevectors": 4, "frequency_cm-1": 33, "speed_km_per_s": 3.4, "lifetime_ps": 18, "percent_of_heat": 0.8}, {"branch": 2, "at": "q = (0, 1/17, 1/7)", "equivalent_wavevectors": 4, "frequency_cm-1": 14, "speed_km_per_s": 2.5, "lifetime_ps": 24, "percent_of_heat": 0.7}, {"branch": 1, "at": "q = (1/15, 2/17, 1/7)", "equivalent_wavevectors": 8, "frequency_cm-1": 21, "speed_km_per_s": 2.0, "lifetime_ps": 19, "percent_of_heat": 0.6}, {"branch": 4, "at": "q = (1/15, 1/17, 3/7)", "equivalent_wavevectors": 8, "frequency_cm-1": 48, "speed_km_per_s": 3.1, "lifetime_ps": 8.6, "percent_of_heat": 0.6}], "heat_capacity_weighted_anharmonic_linewidth_percent_of_frequency": 3.4, "cubic_forces_at_classical_thermal_displacements_percent_of_harmonic": 18, "four_phonon_percent_of_heat_carrying_phonons_scattering": 21, "tunnelling_percent_of_conductivity": 7}, "ground_state": {"method": "r²SCAN+rVV10", "program": "dft", "energy_above_hull_meV_per_atom": 0, "magnetic_order": "none"}, "notes_on_the_results": {"notes": ["The conductivity would be 47% higher without four-phonon scattering, and 5% lower in the relaxation-time approximation. The rise without four-phonon scattering is more than those collisions' share suggests, partly since it rests on modes with little other scattering, which are sampled coarsely.", "Our own correction for the longest sound waves, which phono3py's mesh samples poorly, gives 4% of the conductivity.", "The grains' walls are taken to scatter every phonon. The conductivity in grains includes 0.09 W/(m K) of tunnelling, which was calculated again with the walls' scattering added to the modes' widths. The values by axis within one grain include tunnelling.", "Tunnelling isn't calculated again for the mean values without four-phonon scattering and with one isotope of each element, but is held at 0.09 W/(m K).", "By the fitted force constants, the lowest optical mode at Γ is 15 cm⁻¹, moving the atoms mostly along b, with 75% of its kinetic energy on In, 14% on La and 11% on Te (10% on Te2); and the lowest mode of the waves that double the cell, at the zone-boundary point q = (0, 0, 1), is 14 cm⁻¹, moving the atoms mostly along b, with 96% of its kinetic energy on In. Under 40 cm⁻¹ the fit can be off by tens of cm⁻¹, and can hide a weak instability. A mode can be low because its atoms are heavy, so these shares needn't show which atom is held most loosely.", "In its harmonic spectrum, by frozen waves, a mode at Γ or on the zone's boundary is too soft, beside the calculation's noise, to be sure of its frequency or that it's real.", "The remaining notes are on the crystal's structure and ground state.", "In r²SCAN+rVV10, a gap as narrow as this crystal's is often half the real one, or less."]}, "run_times": {"this_property": ["Drawing of randomly displaced supercells: 1 s on 4 vCPUs (AMD EPYC).", "r²SCAN+rVV10 single point, 196 runs: from 9 s (16 atoms, 3×3×3 k-mesh) to 50 s (32 atoms, 48 k-points) on 16 vCPUs, summing to 57 min.", "r²SCAN DFPT permittivity and Born charges with their ground state (4 atoms, 324 k-points, further k-points of its own for the field's response): 35 s on 16 vCPUs (AMD EPYC).", "phono3py and FourPhonon, phonon Boltzmann transport with three-phonon scattering and randomly sampled four-phonon processes, after a fit of force constants to given forces (4 atoms, 3,570 three-phonon q-points): 5.0 min on 16 vCPUs (Intel Xeon).", "Together these used 17 vCPU-hours."]}}